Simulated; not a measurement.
{"step": "HCOO* → CO2* + H*", "covered_by": "F*, 12 in the cell, or 11.9 a nm²", "face": "Rh(111)", "about": "Part of a network of reactions for the thermal atomic layer deposition of Rh on itself. The slab was cut from the crystal at rev-vdW-DF2's lattice (a = 3.811 Å), and is 6.6 Å thick, with its lowest 50% of atoms held. In rev-vdW-DF2's tests of this slab with Cl, CO and an adatom, a finer k-mesh than the energies' moved an energy of adsorption by up to 0.01 eV (0.6%), a wider cell (where the site was the same) by 0.04 eV (2.1%), and more held layers by 0.06 eV (3.0%), where the percentages are of those energies' mean size. The clean slab has no moment in rev-vdW-DF2, but r²SCAN+rVV10 has a magnetic state that is 3 meV an atom lower, which isn't used.", "method": "Plane-wave PAW DFT in our DFT code. rev-vdW-DF2 made the structures and vibrations, from starts that learned potentials proposed, and r²SCAN+rVV10, optB88-vdW and RPBE are single points on those structures. optB88-vdW is close kin to rev-vdW-DF2, so their agreement shows little. RPBE has no dispersion, so it binds large fragments too weakly, to the slab and to each other. A star marks what is adsorbed. Energies are electronic, with no zero-point energy unless they say so. PET-MAD ran with D3 dispersion. The slab is Rh64, with its lowest 32 atoms held, in a cell of 1.01 nm² by 25 Å, with a dipole correction. Its k-mesh is 2×2 shifted for structures and 3×3 shifted for energies, which are extrapolated from a Gaussian smearing of 0.2 eV. Each energy had a search for lower electronic states. rev-vdW-DF2's also tested for a magnet, and the other methods have spin only where it found one. In a bond or a structure the slab's atoms are marked (s) and the layer's (l), and z is from the slab's highest atom under the layer alone. Atoms count as bonded within 1.22 times the sum of their covalent radii plus 0.1 Å, and hollows of different stacking aren't told apart. Wavenumbers are with the slab held still, so by the reduced mass the stretch of a bond to one of its atoms is too low, by up to about half where that atom is much the lighter. The layer is held still too, so the stretch of a heavy atom's bond to one of its light atoms can be several times too low. The layer's copies are spectators, and whatever the equation names is added to them. Every structure has that same count, which stay whole on the slab but are arranged anew, and its energy is taken against the layer alone, as its own search arranged it, which needn't be the lowest way. What is added can squeeze the spectators into the rest of a small cell, which can cost more than on a wide face at this coverage. Only a metal atom that is added, bare or in a complex, may bond to spectators, and not if one of its ligands is their like. Any other bond to one counts as another species, and so as another step. Whether such a layer would form, or last at a process's temperature, isn't tested here. Each reactant and product is at its lowest found, in a cell of its own with the whole layer.", "the_layer_alone_in_rev-vdW-DF2": {"copies_by_their_bonds": {"F to 2 Rh": 6, "F to 1 Rh": 4, "F to 3 Rh": 2}}, "search": "The learned potential PET-MAD began 18 scans and 40 guesses with the bonds half made, tried tops in 64 further arrangements of the spectators, and refined the lowest. DFT tried 4 of its lowest paths, and a lower one may exist. Moves between sites, of the spectators too, are taken to be faster than the step.", "known_errors": ["Against 15 barriers of small molecules on Ru, Rh, Ir and NiAl, derived from measurements (three are those of functionals that match molecular beams, one of them RPBE), the mean absolute error was 0.41 eV (46% of the mean size) in rev-vdW-DF2, 0.50 (55%) in r²SCAN+rVV10, 0.35 (39%) in optB88-vdW and 0.16 (18%) in RPBE. On average rev-vdW-DF2 put the 7 from the gas 0.56 eV (77%) too low, the 5 splittings on the surface 0.29 eV (31%) too low and the 3 recombinations 0.28 eV (22%) too high. In rev-vdW-DF2, 29 differences between them of over 0.2 eV (0.87 on average) were 58% off, and 86% had the right sign. So rev-vdW-DF2 missed our pass mark (0.2 eV and 25%, with differences under 50% off and 85% right in sign). RPBE met it. Trends between faces are barely tested. No measured case had a halogen, a precursor or a large ligand, or was on Mo or a silicide.", "That check is of clean faces. Among spectators only two values were checked, water's binding among O on Ru and CO's barrier to burning among O on Rh (with 0.44 of a layer, against the measured 0.5), and the mean absolute error was 0.18 eV (20% of the mean size) in rev-vdW-DF2, 0.33 (37%) in r²SCAN+rVV10, 0.18 (21%) in optB88-vdW and 0.27 (30%) in RPBE. These are too few for a pass.", "A lower arrangement may exist. A fragment that is no step's reactant has seldom had such a start.", "Of 161 random states and tops on covered faces, a search twice as long from another seed found one lower by over 0.1 eV for 29 (18%), by 1.12 eV at most, and only a higher one for 25. It found one for 1 of the 2 that had none.", "In 14 random cases with no spin in the narrower cells, VASP's r²SCAN+rVV10 gave the saddles' heights over their two ends within 0.008 eV of this program's on average (1.0% of their mean size), and 0.04 eV at worst."], "outcome": "The top is a saddle that was converged on DFT's forces, with a negative curvature along its mode. DFT relaxations from its two sides gave the structures before and after it. Those could stop at 0.05 eV/Å, so either may be a shelf and no true minimum. The saddle's mode hardly changes the reacting C–H distance, so it's mainly another motion, such as a turn, a slide or an approach to the slab.", "top_above_the_reactants_eV": {"covered": {"rev-vdW-DF2": 1.07, "r²SCAN+rVV10": 1.27, "optB88-vdW": 1.08, "RPBE": 0.78, "range": "0.49 eV, 47% of their mean size (0.20 eV without RPBE)"}, "clean": {"rev-vdW-DF2": 0.89, "r²SCAN+rVV10": 0.8, "optB88-vdW": 1.0, "RPBE": 1.02}}, "top_above_the_products_eV": {"covered": {"rev-vdW-DF2": 1.55, "r²SCAN+rVV10": 1.65, "optB88-vdW": 1.53, "RPBE": 1.69, "range": "0.16 eV, 10% of their mean size (0.12 eV without RPBE)"}, "clean": {"rev-vdW-DF2": 0.72, "r²SCAN+rVV10": 0.55, "optB88-vdW": 0.8, "RPBE": 1.27}}, "reaction_energy_eV": {"covered": {"rev-vdW-DF2": -0.49, "r²SCAN+rVV10": -0.39, "optB88-vdW": -0.45, "RPBE": -0.91, "range": "0.52 eV, 93% of their mean size (0.10 eV without RPBE)", "signs": "agree"}, "clean": {"rev-vdW-DF2": 0.16, "r²SCAN+rVV10": 0.25, "optB88-vdW": 0.2, "RPBE": -0.25}}, "rise_of_the_top_from_the_clean_face_eV": {"rev-vdW-DF2": 1.31, "r²SCAN+rVV10": 1.5, "optB88-vdW": 1.21, "RPBE": 1.49, "range": "0.29 eV, 21% of their mean size (0.29 eV without RPBE)", "signs": "agree"}, "rates": {"about": "By transition-state theory, at kT/h over the highest in free energy of the top and the two sides, with no tunnelling, diffusion or count of equivalent paths. Where two fragments meet, a constant is per site, and is to be multiplied by both coverages. The adsorbate's atoms vibrate harmonically on a rigid slab, with imaginary modes and those under 50 cm⁻¹ raised to that, which understates the entropy of what is loosely bound. They leave out the layer's own vibrations and the entropy of its arrangements.", "°C": [200, 300, 400], "forward": {"rev-vdW-DF2_zero_point_change_to_the_top_eV": -0.1, "rev-vdW-DF2_prefactor_over_the_top_at_300_°C_per_s": "1.4e+13", "log10_rate_constant_per_s": {"rev-vdW-DF2": [2.8, 4.6, 5.9], "r²SCAN+rVV10": [0.7, 2.9, 4.5], "optB88-vdW": [2.7, 4.5, 5.9], "RPBE": [5.8, 7.2, 8.1], "range": [5.1, 4.3, 3.6], "range_without_RPBE": [2.1, 1.7, 1.4]}}, "backward": {"rev-vdW-DF2_zero_point_change_to_the_top_eV": 0.02, "rev-vdW-DF2_prefactor_over_the_top_at_300_°C_per_s": "8.2e+11", "log10_rate_constant_per_s": {"rev-vdW-DF2": [-4.9, -2.0, 0.1], "r²SCAN+rVV10": [-5.9, -2.8, -0.6], "optB88-vdW": [-4.6, -1.7, 0.3], "RPBE": [-6.3, -3.1, -0.9], "range": [1.7, 1.4, 1.2], "range_without_RPBE": [1.3, 1.1, 0.9]}}}, "in_rev-vdW-DF2": {"apart": {"HCOO*": "O to 1 Rh (×2)", "H*": "H to 3 Rh", "CO2*": "O to 1 Rh"}, "along_the_path": {"before": {"eV_against_the_top_on_the_structures_mesh": -0.45, "parting_C2–H3_Å": 1.1, "bonded": "O to 1 Rh"}, "top": {"eV_against_the_top_on_the_structures_mesh": 0.0, "parting_C2–H3_Å": 1.18, "bonded": "O to 1 Rh"}, "after": {"eV_against_the_top_on_the_structures_mesh": -1.17, "parting_C2–H3_Å": 2.98, "bonded": "H to 2 Rh; O to 1 Rh"}}, "at_the_top": {"bonds_to_the_slab_Å": {"O4–Rh(s)": [1.99]}, "own_bonds_Å": {"O1–C2": 1.2, "C2–H3": 1.18, "C2–O4": 1.31}, "bader_charge_e": -0.15, "bader_charges_e": {"O1": -0.95, "C2": 1.69, "H3": 0.04, "O4": -0.93}, "work_function_eV": {"the_layer_alone": 8.14, "with_it": 8.27}, "wavenumbers_cm-1": "38i 81 186 205 317 351 685 865 1017 1192 1734 2110", "to_the_nearest_spectators_Å": ["H3–F(l) 2.26", "C2–F(l) 2.59", "C2–F(l) 2.63"], "structure_Å": "O1 0.00 0.00 3.82; C2 0.10 0.16 2.64; H3 -0.38 -0.64 1.92; O4 0.70 1.11 1.97; Rh(s) 0.55 1.13 -0.01; F(l) -2.19 -1.92 1.49; F(l) 1.89 -1.53 1.84; F(l) -2.14 1.28 1.85"}}, "notes": ["CO2* is bound differently on the clean face (no bond to the slab), so the two faces' values are of unlike states."], "run_times": ["a search for a fragment's layers with the learned potential PET-MAD (88 atoms): 1,709 s on 16 vCPUs (AMD EPYC).", "anneals by molecular dynamics, and relaxations with a learned potential, and not DFT (76 atoms): 104 s on one shared H100.", "relaxations with a learned potential, and not DFT (76 atoms): 2 s on one shared H100.", "rev-vdW-DF2 relaxation of a slab in our DFT code, 4 runs (76 atoms): 58 to 104 s each on 16 vCPUs (AMD EPYC).", "rev-vdW-DF2 single point on a slab in our DFT code, with a search for lower electronic states, 4 runs (76 to 80 atoms): 35 to 1,778 s each on 16 vCPUs (AMD EPYC, Intel Xeon).", "a search for a fragment's poses with the learned potential PET-MAD (68 atoms): 544 s on 16 vCPUs (AMD EPYC).", "a search for a step's saddles with the learned potential PET-MAD, 2 runs (68 to 80 atoms): 1,022 to 2,375 s each on 16 vCPUs (AMD EPYC, Intel Xeon).", "a search for a fragment's poses among spectators with the learned potential PET-MAD (80 atoms): 426 s on 16 vCPUs (Intel Xeon).", "rev-vdW-DF2 search for a saddle and its ends in our DFT code, with the learned potential PET-MAD choosing the steps (80 atoms): 6,895 s on 16 vCPUs (Intel Xeon).", "r²SCAN+rVV10 single point on a slab in our DFT code, with a search for lower electronic states, 2 runs (76 to 80 atoms): 178 to 263 s each on 16 vCPUs (AMD EPYC).", "optB88-vdW single point on a slab in our DFT code, with a search for lower electronic states, 2 runs (76 to 80 atoms): 57 to 73 s each on 16 vCPUs (AMD EPYC).", "RPBE single point on a slab in our DFT code, with a search for lower electronic states, 2 runs (76 to 80 atoms): 43 to 132 s each on 16 vCPUs (AMD EPYC, Intel Xeon).", "rev-vdW-DF2 force constants of an adsorbate by finite differences in our DFT code (80 atoms): 438 s on 16 vCPUs (AMD EPYC)."]}